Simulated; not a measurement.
{"formula": "Li4Sc3PuS8", "space_group": "R-3m", "property": "orbital make-up of the electronic states", "method": {"name": "r²SCAN, with Löwdin's projections of the states", "program": "our DFT code", "known_error": "In our tests on 61 crystals, our DFT code and VASP agreed within 0.05 eV on a centre and 1 point on a share nine times in ten, but another choice of orbitals often changes a share by 10 to 60% of itself, and typically moves a centre by 0.1 eV, or by 0.3 for an early metal's d and 0.7 for a metal's p."}, "notes": ["Our DFT code projects the states on free atoms' orbitals, made orthogonal by Löwdin's method, and our own script averages over energy, so counts and shares are approximate.", "A shell's centre is the mean energy of the middle 80% of its filled states, over all its element's atoms, and its marks are the means around their 10% and 90% points. Its count includes its share of the bonds, so a formally empty shell has one too.", "In reality the 5f states of Pu are much changed by spin–orbit coupling and by correlation, which are left out, so their figures are only a rough guide.", "The shares of the highest filled and the lowest empty state are means over any states that are degenerate with them. Those within 0.3 eV can differ, since a flatter band nearby can outweigh that state.", "The rest of the states lies in shells that aren't named, such as most elements' outer s, or in no orbital, as between the atoms. Most metals' empty p shells aren't projected on, so their neighbours' counts and shares take in part of that weight.", "The d shells of Sc and Pu are wide enough to take in part of the neighbours' states, so their weight in the filled states can be too high.", "The remaining notes are on the crystal's structure and ground state.", "A partly filled 5f shell has several states in r²SCAN, and a calculation can end in one that is up to 0.1 eV per atom above the lowest, with another gap and another ranking of the magnetic orders.", "r²SCAN puts the filled 5f levels of plutonium too high and the empty ones too low, so the real gap may be much wider than r²SCAN's.", "With spin–orbit coupling a gap in r²SCAN is usually too narrow, so it needn't be nearer the real one than the gap without.", "r²SCAN can choose the wrong magnetic order, or give one to a crystal that really has none."], "caution": "The crystal's structure or ground state is in some doubt; see the notes after the results.", "structure": {"cell": {"a": 7.553, "c": 18.286}, "sites": [["Li", "3a", 0, 0, 0], ["Li", "9e", 0.5, 0, 0], ["Sc", "9d", 0.5, 0, 0.5], ["Pu", "3b", 0, 0, 0.5], ["S", "6c", 0, 0, 0.2461], ["S", "18h", 0.1588, 0.8412, 0.0853]], "relaxed_in": "r²SCAN", "starting_structure": "a calculated one from the Alexandria database"}, "values": {"filled_shells": {"Sc 3d": {"electrons_per_atom": 1.6, "centre_eV": null, "lower_mark_eV": null, "upper_mark_eV": -2.3}, "Pu 6d": {"electrons_per_atom": 2.3, "centre_eV": null, "lower_mark_eV": null, "upper_mark_eV": -2.7}, "Pu 5f": {"electrons_per_atom": 5.3, "centre_eV": -0.66, "lower_mark_eV": -2.5, "upper_mark_eV": -0.1}, "S 3p": {"electrons_per_atom": 4.9, "centre_eV": -3.28, "lower_mark_eV": -4.7, "upper_mark_eV": -2.0}}, "shares_within_0.3_eV_of_the_valence_band_top_percent": {"Pu 5f": 90, "S 3p": 7, "Sc 3d": 2, "the rest": 1}, "shares_within_0.3_eV_of_the_conduction_band_bottom_percent": {"Pu 5f": 58, "Sc 3d": 29, "S 3p": 5, "Pu 6d": 4, "the rest": 4}, "shares_of_the_highest_filled_state_percent": {"Pu 5f": 68, "S 3p": 30, "the rest": 2}, "shares_of_the_lowest_empty_state_percent": {"Sc 3d": 69, "Pu 6d": 13, "S 3p": 8, "the rest": 9}, "other_spins_edge_below_the_valence_band_top_eV": 1.43, "other_spins_edge_above_the_conduction_band_bottom_eV": 0.12, "top_and_bottom_have_opposite_spins": false}, "ground_state": {"method": "r²SCAN", "program": "our DFT code", "energy_above_hull_meV_per_atom": 21, "magnetic_order": "ferromagnetic", "kind_of_order_is_decided_in_this_method": false}, "notes_on_the_results": {"notes": ["Part of Sc 3d lies far down, among the s bands, which pull its lower mark down to −9.8 eV, and can pull its centre too, which comes out at −3.74 eV, so neither is given as a value.", "Part of Pu 6d lies far down, among the s bands, which pull its lower mark down to −13.1 eV, and can pull its centre too, which comes out at −5.86 eV, so neither is given as a value.", "Energies are from the valence-band top, and states are counted down to −12 eV, or −17 for Sc 3d, Pu 6d and S 3p. A shell may have gaps between its marks, so its centre is a mean and needn't be a level. Weight in a distant band can pull a mark far out, and the centre too.", "The remaining notes are on the crystal's structure and ground state.", "The ground state's moments on plutonium are the spins alone, without the orbital moments that spin–orbit coupling brings. The real moments on plutonium, and their order, may be quite different, or they may vanish.", "The magnetic order is undecided, since the lowest states are too close to rank with confidence."]}, "run_times": {"this_property": ["Our DFT code, r²SCAN single point with density of states (16 atoms, 5×5×5 k-mesh, 9×9×9 k-mesh for the density of states, spin-polarised): 1.9 min on 16 vCPUs (Intel Xeon)."]}}